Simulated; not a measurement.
{"material": "amorphous In₂₇Zn₂₇Al₂₅Sn₂₁ oxide", "family": "amorphous oxide semiconductors", "design": {"base": "Zn", "second": "Sn", "second_percent": 21, "third": "In", "third_percent": 27, "fourth": "Al", "fourth_percent": 25}, "nominal_atomic_percent": {"Al": 10.12, "In": 10.93, "O": 59.51, "Sn": 8.5, "Zn": 10.93}, "method": "The learned potential PET-MAD-S 1.6 cooled 6 melts of about 101 atoms (starting temperature 3300 to 3700 K) at 73 to 82 K/ps, with its pressure corrected to DFT's, to 45% of their starting temperature, and then to 300 K in a few ps. r²SCAN+rVV10 then relaxed each glass's atoms and volume at 0 K. Springs kept the hot anions from pairing. So fast a quench leaves more disorder than a real glass has, and the composition may really crystallise or unmix. VASP then calculated the cells in r²SCAN+rVV10 at one k-point, without spin. A cell counts as relaxed if no force is over 0.15 eV/Å. A learned potential proposes how the ions follow a strain or a field, and directions in which it slides are pinned. That can leave one cell's modulus a fifth too high. The moduli are Voigt's averages, an upper bound. Neighbours are counted within 1.32 times the cation's usual distance to its three nearest anions, and their means are over the cations. The mean bond length averages each kind of bond's median. The formation energy is from the elements' crystals and molecules, whose runs had their own cutoff and k-meshes, with no correction. The electrons' responses are plain r²SCAN's. ε∞ is from our DFT code, by perturbation theory on a 3×3×3 mesh, with the cells as VASP had relaxed them. The ions' part of κ is VASP's, with Born charges from a finite field at one k-point. The spectrum is VASP's, of independent electrons on a 3×3×3 mesh, with the empty bands raised by HSE06's shift. Tauc's line is fitted where α is 30,000 to 200,000 per cm, and no gap is given where it ends well below the cells' lowest transitions. The index is at 633 nm, from our DFT code's ε∞, with that spectrum's dispersion.", "check_against_measurements": {"summary": "Against measurements on dense films and bulk glasses of oxides and oxynitrides, this method's mean error, and its root-mean-square error in a change, were: density 1% low and 5% (45 cases); Young's modulus 18% low and 21% (29 cases); index 1% high and 3% (34 cases); dielectric constant κ 3% low and 37% (76 cases); Tauc gap 13% low and 23% (31 cases, and 1 with no value). Over amorphous materials of all sorts, they were 1% high and 2% for 50 bond lengths, and 1% high and 13% for 53 coordination numbers. No formation energy or thermal conductivity was compared. Those cases had ε∞ from VASP's finite field at one k-point, so the index and κ with our DFT code's ε∞ haven't been compared with measurements.", "properties": {"density": {"bar": "met", "least_change_taken_as_resolved": "12%"}, "Young's modulus": {"bar": "missed, with an error in a change of 21% (23% among films), against a bar of 11% and 64% for predicting no change", "least_change_taken_as_resolved": "26%"}, "refractive index": {"bar": "missed, with an error in a change of 4.1% among films, against a bar of 3.5% and 19% for predicting no change", "least_change_taken_as_resolved": "7%"}, "dielectric constant κ": {"bar": "missed, with an error in a change of 37% (45% among films), against a bar of 15% and 90% for predicting no change", "least_change_taken_as_resolved": "57%"}, "mean bond length": {"bar": "missed, with an error in a change of 2.7% among films, against a bar of 2% and 22% for predicting no change", "least_change_taken_as_resolved": "4%"}, "mean coordination number": {"bar": "missed, with an error in a change of 13% (15% among films), against a bar of 10% and 69% for predicting no change", "least_change_taken_as_resolved": "17%"}}}, "density_g_per_cm3": {"mean": 5.591, "standard_error": 0.035, "cells": 6}, "youngs_modulus_gpa": {"mean": 112.393, "standard_error": 2.503, "cells": 6}, "refractive_index": {"mean": 2.006, "standard_error": 0.007, "cells": 4}, "static_dielectric_constant": {"mean": 12.865, "standard_error": 0.155, "cells": 4}, "tauc_gap_ev": {"mean": 2.656, "standard_error": 0.052, "cells": 4}, "mean_coordination": {"mean": 4.984, "standard_error": 0.052, "cells": 6}, "mean_bond_length_angstrom": {"mean": 2.014, "standard_error": 0.006, "cells": 6}, "formation_energy_ev_per_atom": {"mean": -2.081, "standard_error": 0.015, "cells": 6}, "reuss_lower_bound_on_youngs_modulus_gpa": 106.035, "neighbours": {"Al": {"O": {"number": 4.403, "median_distance_angstrom": 1.794}}, "In": {"O": {"number": 5.515, "median_distance_angstrom": 2.158}}, "O": {"Al": {"number": 0.758, "median_distance_angstrom": 1.794}, "In": {"number": 1.011, "median_distance_angstrom": 2.158}, "Sn": {"number": 0.811, "median_distance_angstrom": 2.054}, "Zn": {"number": 0.811, "median_distance_angstrom": 2.003}}, "Sn": {"O": {"number": 5.725, "median_distance_angstrom": 2.054}}, "Zn": {"O": {"number": 4.424, "median_distance_angstrom": 2.003}}}, "spectrum": {"note": "Near and below the gap it includes the defect states that so fast a quench leaves.", "photon_energy_ev": [1.7, 2.2, 2.7, 3.2, 3.7, 4.2, 4.7, 5.2, 5.7], "epsilon_2": [0.0, 0.0, 0.02, 0.141, 0.361, 0.725, 1.03, 1.315, 1.452]}, "notes_on_the_results": {"remarks": ["HSE06's highest filled and lowest empty levels at Γ, which may be a defect's, lie 2.50, 2.49, 2.68, 2.66 eV apart in the cells. It puts the six levels on each side of the gap 1.19 eV further apart, on average, than r²SCAN does.", "Tauc's line is fitted to the cells' mean r²SCAN spectrum of independent electrons, raised by that much, where α is 30,000 to 200,000 cm⁻¹. α first reaches 10,000 cm⁻¹ at 3.20 eV and 100,000 cm⁻¹ at 4.50 eV.", "The cells' own indices are 2.009, 2.014, 1.985, 2.015, and those cells' mean density is 5.614 g/cm³."]}, "run_times": ["r²SCAN response to a field in our DFT code, 4 runs (99 to 104 atoms): 26 to 35 s each on one H100."]}